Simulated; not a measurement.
{"formula": "Ti2VZn", "space_group": "P4/mmm", "property": "altermagnetism and spin splitting", "method": {"name": "r²SCAN", "program": "dft", "known_error": "Its classing of a given order agreed with a second analysis for all 137 antiferromagnets in our tests, so it is as sure as the calculated order and structure."}, "notes": ["In the calculated order, spins are opposed in all of the V–V pairs at 3.16 Å and in none at 4.47 Å. The real crystal's pattern can be another.", "The remaining notes are on the crystal's structure and ground state.", "r²SCAN can give a metal moments that are too large, or that the real one lacks, and can choose the wrong order."], "caution": "The crystal's structure or ground state is in some doubt; see the notes after the results.", "values": {"is_altermagnet": false, "largest_spin_moment_within_a_sphere_μB": 1.97}, "structure": {"cell": {"a": 3.159, "c": 6.291}, "sites": [["Ti", "2g", 0, 0, 0.2505], ["V", "1c", 0.5, 0.5, 0], ["Zn", "1d", 0.5, 0.5, 0.5]], "relaxed_in": "r²SCAN", "starting_structure": "a calculated one from the Alexandria database"}, "ground_state": {"method": "r²SCAN", "program": "dft", "energy_above_hull_meV_per_atom": 0, "magnetic_order": "antiferromagnetic"}, "notes_on_the_results": {"notes": ["It isn't an altermagnet, since a translation takes one spin's atoms to the other's, which makes the two spins' bands the same at every k-point. None of the orders that were searched is one.", "The remaining notes are on the crystal's structure and ground state.", "Against the structure on which the magnetic orders were first compared, the lowest one's relaxation strains the crystal by up to 1.7% and shifts atoms by up to 0.05 Å."]}}